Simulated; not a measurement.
{"material": "amorphous Si₈₂P₁₈ oxide", "nominal_atomic_percent": {"O": 67.64, "P": 5.83, "Si": 26.54}, "how_its_cells_were_made": "The learned potential PET-MAD-S 1.6 cooled 6 melts of about 102 atoms (starting temperature 4400 to 4500 K) at 98 to 99 K/ps, with its pressure corrected to DFT's, to 45% of their starting temperature, and then to 300 K in a few ps. VASP, in r²SCAN+rVV10 without spin, then relaxed each glass's atoms and volume at 0 K. Springs kept the hot anions from pairing. So fast a quench leaves more disorder than a real glass has, and the composition may really crystallise or unmix.", "cells": 6, "density": {"method": "The volume that VASP's r²SCAN+rVV10 gave after the learned potential's quench.", "known_error": "It was 4% from the measured density (root mean square) in 45 oxide glasses and dense films.", "g_per_cm3": 2.31}, "thermal_conductivity": {"method": "Calculated by the harmonic theory of Allen and Feldman, in r²SCAN+rVV10 without spin, by our plane-wave PAW DFT code. That relaxed each cell's atoms again at its volume, to 0.003 eV/Å, and found its force constants by perturbation theory, at 500 eV and Γ. They were interpolated to 4×4×4 wavevectors, with the long-ranged forces of the Born charges. A mode's diffusivity sums its couplings to the others by the heat flux, and we gave that sum's delta function a Gaussian's standard deviation of 1.5 meV, which is four spacings of the lower half of the modes. The modes have Bose–Einstein statistics, and the structure is frozen at every temperature. Anharmonicity, the long free paths of sound waves, any electrons' heat and a film's interfaces are left out.", "known_error": "It usually reads low, and it failed its check on films. For about 55 bulk oxide glasses at room temperature, it gave a median 0.8 of the measured value, and 0.65 to 1.1 for eight in ten. About a quarter of those were measured as diffusivities, which we multiplied by our own heat capacities. For 19 oxide and nitride films the median was 0.8 too, but that range was 0.5 to 1.6, and it predicted the changes between one laboratory's films no better than assuming none. In–Zn and In–Ga–Zn oxides read 0.45 to 0.75, and no oxide of Hf or Zr could be checked. Other temperatures are nearly unchecked, and the cold values can be much lower still, as Si₃N₄'s was at 100 K.", "numerical_tests": "In tests on three to fourteen oxide cells each, other k-points, a higher cutoff or HSE06 moved the value at 300 K by under 2%. Twice the atoms moved Al₂O₃'s by 2%, and SiO₂'s by −1 ± 8%. VASP's force constants, with our own sum, agreed within 3% in two cells.", "at_300_k_w_per_m_k": 0.882, "its_standard_error_over_the_cells": 0.04, "by_cell_at_300_k_w_per_m_k": {"1": 0.799, "2": 0.817, "3": 0.893, "4": 1.06, "5": 0.858, "6": 0.863}, "thermal_diffusivity_at_300_k_mm2_per_s": 0.523, "by_temperature_w_per_m_k": {"100 K": 0.433, "150 K": 0.605, "200 K": 0.726, "250 K": 0.815, "300 K": 0.882, "400 K": 0.976, "500 K": 1.04, "600 K": 1.07}}, "minimum_thermal_conductivity": {"method": "Cahill and Pohl's formula, for comparison, with the speeds of sound from Voigt's averages of VASP's r²SCAN+rVV10 elastic constants. For those a learned potential proposed how the ions follow a strain.", "known_error": "For about 75 oxides and nitrides, the value at 300 K was a median 1.0 times the measured one, and 0.7 to 1.6 for eight in ten. Such cells' Young's moduli average about a fifth under the measured ones, so the speeds are probably a tenth low.", "longitudinal_and_transverse_speeds_km_per_s": [5.51, 3.34], "at_300_k_w_per_m_k": 1.0, "at_high_temperature_w_per_m_k": 1.1}, "thermodynamics": {"method": "Our harmonic sums over the same r²SCAN+rVV10 modes of our DFT code, at constant volume.", "known_error": "They weren't checked against measurements. They leave out anharmonicity, expansion, the glass transition and the configurational entropy.", "heat_capacity_j_per_g_k": {"100 K": 0.262, "150 K": 0.409, "200 K": 0.535, "250 K": 0.641, "300 K": 0.731, "400 K": 0.869, "500 K": 0.965, "600 K": 1.03}, "vibrational_entropy_at_300_k_j_per_k_and_mole_of_atoms": 14.2, "zero_point_energy_mev_per_atom": 105.0}, "vibrations": {"method": "Our sums over the same harmonic r²SCAN+rVV10 modes and Allen–Feldman diffusivities of our DFT code, with the cells pooled. A participation ratio is 1 where all atoms share a mode's energy equally.", "known_error": "They weren't checked against measurements. In four cells of various glasses, VASP's wavenumbers agreed within about 5 cm⁻¹ (root mean square). So small a cell describes the lowest band poorly, and overstates a localised mode's participation ratio.", "columns": ["per cent of the modes", "their mean diffusivity in mm²/s", "per cent of the conductivity at 300 K", "their mean participation ratio at Γ", "per cent of the infrared intensity at Γ, by the Born charges of every cell"], "by_wavenumber_per_cm": {"0 to 100": [6.6, 0.856, 18.2, 0.44, 0.1], "100 to 200": [11.1, 0.762, 26.2, 0.5, 0.2], "200 to 300": [11.1, 0.643, 20.5, 0.49, 0.7], "300 to 400": [12.9, 0.465, 15.4, 0.48, 3.3], "400 to 500": [12.0, 0.312, 8.5, 0.46, 12.0], "500 to 600": [6.0, 0.268, 3.0, 0.4, 2.8], "600 to 700": [4.8, 0.362, 2.6, 0.38, 2.6], "700 to 800": [6.3, 0.329, 2.5, 0.31, 3.8], "800 to 900": [6.8, 0.168, 1.1, 0.23, 5.1], "900 to 1000": [3.3, 0.07, 0.2, 0.1, 13.4], "1000 to 1100": [7.5, 0.165, 0.7, 0.2, 35.4], "1100 to 1200": [6.9, 0.265, 0.7, 0.23, 14.3], "1200 to 1300": [3.4, 0.236, 0.2, 0.13, 3.9], "1300 to 1400": [1.4, 0.046, 0.0, 0.04, 2.2], "1400 to 1500": [0.1, 0.006, 0.0, 0.03, 0.1]}}, "dielectric_response": {"method": "Perturbation theory in r²SCAN+rVV10 by our DFT code, on a shifted 2×2×2 mesh, with the ions' part from the harmonic modes at Γ. One soft mode can dominate that part in a cell, so these are medians over every cell.", "known_error": "These weren't themselves checked against measurements. In 356 oxide cells both constants were a median 2% above those of a method in VASP, whose static constant erred by about 25% against measured oxides. That one was 1.6 to 1.8 times too high for five of nine films with much La or Zr, and only 0.4 to 0.6 of the four highest measured constants, those of Nb₂O₅, SrTa₂O₆, LaLuO₃ and a bismuth borate.", "electronic_dielectric_constant": 2.19, "static_dielectric_constant": 4.11, "mean_born_charges_e": {"O": -1.57, "P": 3.38, "Si": 3.26}}, "run_times": ["r²SCAN+rVV10 relaxation, perturbation theory with a field and Allen–Feldman sums in our DFT code, 6 runs (102 atoms): 400 to 475 s each on 16 vCPUs (AMD EPYC)."]}